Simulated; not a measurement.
{"formula": "YSc2Zn", "space_group": "Immm", "property": "optical response and colour of a metal", "method": {"name": "r²SCAN", "program": "dft", "known_error": "In our tests on 21 metals, its reflectance near 633 nm missed the measured one by 4 percentage points in the median, but by 19 to 28 in copper, TiN and AuAl₂, and in an earlier test by 38 in VN."}, "notes": ["The spectrum is that of independent particles, without local fields or spin–orbit coupling. The free electrons' damping isn't calculated, but taken as 0.1 eV. The transitions between bands are smeared by 0.1 eV, and their lifetimes, which would smooth peaks and dips, are left out.", "A reflectance is a flat surface's at normal incidence, and the colour is that of its mirror reflection in daylight. They and ε are means over polarisations. The film is free-standing and has that mean ε, and the sunlight is AM1.5G. The sphere is far smaller than the wavelength, and a value for a range is a mean over photon energy.", "The lowest plasmon is taken as the first energy at which ε₁ rises through zero with an ε₂ under 2, or under 5 if that zero is sharp. The strongest peak of energy loss can lie far higher. Over 8 eV ε₁ often grazes zero, so the plasmon can be many eV wide, and another zero could have counted. Its energy hasn't been tested against measurement."], "values": {"unscreened_plasma_energy_of_free_electrons_eV": 2.81, "least_unscreened_plasma_energy_over_polarisations_eV": 2.38, "polarisation_of_plasmon_and_onset": "along a", "lowest_plasmon_eV": 12.85, "interband_onset_eV": null, "reflectance_percent": {"450 nm": 50, "550 nm": 51, "633 nm": 48, "650 nm": 49}, "permittivity_at_633_nm": {"ε1": 0.48, "ε2": 15}, "interband_ε2": {"0.5 eV": 55, "0.75 eV": 38, "1 eV": 29, "1.25 eV": 22, "1.5 eV": 19, "2 eV": 16, "3 eV": 9.8, "5 eV": 5.0}, "colour_CIELAB": {"L*": 76, "a*": -2, "b*": 0, "C*": 2}, "sunlight_absorbed_by_an_opaque_piece_percent": 45, "daylight_through_a_10_nm_film_percent": 29, "width_of_hyperbolic_range_eV": 0.0, "absorption_of_a_small_sphere_in_water_um2_per_um3": {"400 to 700 nm": 20, "700 to 1350 nm": 6.9}, "mean_interband_ε2_from_800_to_2500_nm": 31}, "structure": {"cell": {"a": 3.485, "b": 5.057, "c": 10.795}, "sites": [["Y", "2a", 0, 0, 0], ["Sc", "4j", 0.5, 0, 0.2874], ["Zn", "2c", 0.5, 0.5, 0]], "relaxed_in": "r²SCAN", "starting_structure": "a calculated one from the Alexandria database"}, "ground_state": {"method": "r²SCAN", "program": "dft", "energy_above_hull_meV_per_atom": 48, "magnetic_order": "none"}, "notes_on_the_results": {"notes": ["The free electrons' plasma energy is 2.81 eV (3.2 along a, 2.8 along b and 2.4 along c). The plasmon is given for light polarised along a, where the crystal conducts best. That polarisation's ε₁ first rises through zero at 0.95 eV, but with an ε₂ of 26 that is too damped to count as a plasmon. The lowest zero that is sharp, or has little loss, is the plasmon at 12.85 eV.", "Up to 8 eV, the mean ε₂ of the transitions between bands has a local peak of 5.6 at 6.1 eV. For light polarised along a, the ε₂ of the transitions between bands is already over 1 at 0.3 eV, the lowest energy that is looked at, so no onset is given. A clear window, in which it stays under 1 just above the plasmon, is looked for only where the plasmon lies under 5 eV.", "At 633 nm, by axis, ε is −1.6 + 16i along a, 2.3 + 19i along b and 0.70 + 11i along c. Depending on the polarisation, it reflects 52% along a, 51% along b and 42% along c, a contrast of 10 points.", "The absorption of a small sphere of it in water has no strong, clear peak between 0.5 and 5 eV, but rises to 85 μm² per μm³ by 5 eV. The sphere's plasmon needs ε₁ near −3.5 and a small ε₂.", "From 5.61 eV to 6.98 eV, ε₁ is negative for one polarisation and positive for another, and that is the widest of several such stretches. But to count as hyperbolic it has to be larger in size than ε₂ in both, and no such range is 0.05 eV wide. Within that stretch it comes nearest at 5.93 eV, where ε is −1.5 + 6.1i along a, 0.33 + 4.9i along b and 1.0 + 4.2i along c."]}, "run_times": {"this_property": ["r²SCAN single point with independent-particle optics (4 atoms, 648 k-points, 324-point k-mesh for the optics, 67 bands, k·p interpolation between the k-points): 48 s on 4 vCPUs (AMD EPYC)."]}}